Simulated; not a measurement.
{"conductor": "NiSi (MnP type)", "space_group": "Pnma", "boundary": "(110) twin boundary", "disorientation_deg": 67, "guest": "N as an interstitial", "series": ["The resistance that guests add to the (110) twin boundary of NiSi (MnP type)", "The resistance that N adds to conductors' grain boundaries"], "method": "Landauer transmission at zero bias between two semi-infinite perfect crystals, from plane-wave PAW DFT in our DFT code, in r²SCAN, PBEsol and LAK (the meta-GGA of Lebeda, Aschebrock and Kümmel), all on one structure. The junction's potential comes from a slab of 277 atoms, with about 15 Å or more of each crystal, k-points that span 38 Å or more, a Gaussian smearing of 0.1 eV and no search for lower electronic states. Each crystal's potential comes from a bulk run of its own. The plane waves fade out smoothly around 510 eV in r²SCAN, 480 eV in PBEsol and 570 eV in LAK. The conductance per area, G, is averaged over the electrons' energies at 300 K, with the atoms at rest, and is summed over 473 inequivalent k-points in r²SCAN, which the program refined. With G₁ and G₂ the perfect crystals' ballistic conductances, the specific resistance is 1/G − (1/G₁ + 1/G₂)/2, a formula that takes the arriving electrons' directions to be randomised. 1 fΩ m² is 10⁻¹⁵ Ω m². Those sizes and methods are of the cell with 1.47 guests per nm². The clean boundary has the same cutoffs, in its own repeat.", "structure_found_by": "The clean boundary is flat, ordered and at 0 K. 999 trials on interatomic potentials, ranked by the learned potential PET-MAD, proposed its forms, at the crystal's own composition. r²SCAN relaxed the best in a periodic bicrystal, whose boundaries are about 13 Å apart, and this is the lowest that ended soundly, or the simplest that ties with it. It was then set between two perfect crystals at r²SCAN's lattice, which were held at the offset of that bicrystal's grains, and r²SCAN relaxed the 18 Å between them again, in a slab with about 7 Å or more of each. At 1.47 guests per nm², a learned potential proposed the guest's sites, r²SCAN relaxed 12 of them, and the lowest sound one was taken. Every cell was relaxed as a bicrystal with guests at one of its two boundaries, whose grains could part and slide, and then between perfect crystals as the clean one was. The guests are an ordered array, and not a random one. The dilute guest had no moment over 0.1 μB, so no cell has spin.", "tests": "On 15 ordered grain boundaries in 11 conductors, 25 Å of each crystal in the slab changed the resistance by at most 0.5%. Relaxing a region about 10 Å thicker around each of those boundaries changed its resistance by at most 2%. As a second code, SIESTA with TBtrans repeated 200 of our smaller ordered boundaries in PBEsol, on the same structures and by the same formula. Of those, 95 had a guest, and 183 were drawn at random. It gave no result on 2 more. Our DFT code's whole resistance differed from SIESTA's by a median 1.3%, and by at most 20%. In seven null tests, in which the guest was the host's own atom in a shaken supercell, the resistance came within 1.5% of the clean boundary's, and our margin for a real change is twice that. Without the refined run, what the guests add in the main method moved by a median 0.2% of the clean boundary's resistance, and by at most 3%, in 51 cells of 19 cases. A null test at copper's coherent twin was then 3.6% off, so without that run the margin is 7% at a boundary that reflects under a tenth.", "lab_check": "We found no usable measurement of what a known amount of an impurity adds to a boundary's resistance. On elemental metals' clean boundaries this method missed its lab check, as in earlier studies, since real polycrystals resisted up to several times as much.", "doubts": ["Some of these results are doubtful; see the notes after them."], "the_dilute_site": {"about": "In r²SCAN, at a fixed length and at 0 K. The resistances are those of the stated coverages.", "sort": "an added atom", "distance_from_the_boundary's_plane_A": 2.3}, "by_coverage": [{"guests_per_nm2": 1.47, "guests'_spacing_along_their_rows_and_between_those_A": [8.3, 8.2], "doubts": ["Some of these results are doubtful; see the notes after them."], "results": {"r²SCAN": {"specific_resistance_fOhm_m2": 1.77, "conductance_per_fOhm_m2": 0.2923, "perfect_crystal's_ballistic_conductance_per_fOhm_m2": 0.605, "percent_of_channels_reflected": 51.7, "program's_estimate_of_the_k_sum's_error_in_the_conductance_percent": 0.6}, "PBEsol": {"specific_resistance_fOhm_m2": 1.73, "conductance_per_fOhm_m2": 0.2984, "perfect_crystal's_ballistic_conductance_per_fOhm_m2": 0.617, "percent_of_channels_reflected": 51.6, "program's_estimate_of_the_k_sum's_error_in_the_conductance_percent": 0.7}, "LAK": {"specific_resistance_fOhm_m2": 1.8, "conductance_per_fOhm_m2": 0.2882, "perfect_crystal's_ballistic_conductance_per_fOhm_m2": 0.599, "percent_of_channels_reflected": 51.9, "program's_estimate_of_the_k_sum's_error_in_the_conductance_percent": 0.8}}, "clean_boundary's_specific_resistance_fOhm_m2": {"r²SCAN": 1.17, "PBEsol": 1.15, "LAK": 1.19}, "added_resistance_fOhm_m2": {"r²SCAN": 0.6, "PBEsol": 0.58, "LAK": 0.61}, "added_as_percent_of_the_clean": {"r²SCAN": 51, "PBEsol": 51, "LAK": 52}, "agreement": "All 3 methods with a value have it raise the resistance, by 51% to 52%.", "in_r²SCAN": {"guest's_neighbours_within_1.25_times_its_shortest_bonds_A": {"Si": [1.78, 1.78, 1.78], "Ni": [2.03]}, "widening_over_the_clean_boundary_A": 0.11, "grains'_slide_from_the_start_A": 0.06, "largest_change_in_a_distance_under_3.5_A_from_the_start_A": 0.03, "guest's_Bader_charge_e": -2.29}, "notes_on_the_results": {"doubts": ["In r²SCAN and PBEsol and LAK this cell or the clean one lacks the second, refined self-consistent run, so their difference is less sure."]}}], "the_boundary": {"about": "In r²SCAN, for the clean boundary in the periodic bicrystal. A bond joins unlike atoms within 2.94 Å. An atom is disturbed if its neighbours lie, as a root mean square, over a tenth of the shortest bond from their places in either grain.", "lattice_constants_A": [5.111, 3.345, 5.569], "energy_J_m2": 0.647, "excess_volume_A3_per_A2": -0.05, "repeat's_area_A2": 34.0, "the_boundary's_plane_is": "a glide plane", "disturbed_atoms_per_nm2": 35.3, "net_bonds_missing_per_nm2": 0.0, "shortest_distances_A": {"bicrystal": {"Ni–Ni": 2.6, "Ni–Si": 2.25, "Si–Si": 2.5}, "bulk": {"Ni–Ni": 2.64, "Ni–Si": 2.26, "Si–Si": 2.65}}}, "structure_at_1.47_guests_per_nm2": {"guest's_place_among_the_atoms_between_counted_from_0": 38, "repeat_in_the_plane_A": [[5.5689, 6.1081, 0.0], [-5.5689, 6.1081, 0.0]], "lower_crystal": {"fills_the_heights_below_A": 3.463, "vectors_A": [[5.5689, 0.0, 0.0], [0.0, 6.1081, 0.0], [0.0, -1.8314, 2.7987]], "atoms_A": [["Ni", 2.451, 0.803, 2.785], ["Ni", -0.334, 1.96, 5.54], ["Ni", 0.347, 4.099, 6.94], ["Ni", 3.131, 2.942, 4.184], ["Si", -0.921, 1.535, 3.264], ["Si", 1.863, 1.228, 5.062], ["Si", 3.719, 3.367, 6.461], ["Si", 0.935, 3.674, 4.663]]}, "atoms_between_A": [["Si", 3.722, 5.208, 3.674], ["Si", -1.845, 5.206, 3.668], ["Ni", 0.349, 5.928, 4.132], ["Ni", -5.214, 5.932, 4.131], ["Ni", -2.431, 9.068, 4.165], ["Ni", -2.433, 2.953, 4.178], ["Si", 0.939, 3.681, 4.671], ["Si", 0.938, 9.812, 4.694], ["Si", -3.693, 7.343, 5.061], ["Si", 1.841, 7.349, 5.031], ["Ni", -0.331, 1.97, 5.517], ["Ni", -0.331, 8.096, 5.515], ["Ni", -3.099, 5.084, 5.599], ["Ni", 2.445, 5.088, 5.597], ["Si", 4.675, 5.802, 6.065], ["Si", -0.902, 5.815, 6.058], ["Si", -1.804, 9.518, 6.419], ["Si", -1.834, 3.362, 6.48], ["Ni", 3.098, 7.216, 6.906], ["Ni", 0.334, 4.097, 6.975], ["Ni", -2.386, 7.255, 6.967], ["Ni", 0.337, 10.181, 7.048], ["Si", 0.993, 1.904, 7.427], ["Si", 0.923, 7.949, 7.434], ["Si", -3.735, 5.584, 7.811], ["Si", 1.822, 5.497, 7.974], ["Ni", 5.302, 6.339, 8.213], ["Ni", 2.525, 3.311, 8.276], ["Ni", -0.374, 6.258, 8.345], ["Ni", 2.489, 9.351, 8.409], ["Si", -0.924, 4.031, 8.913], ["Si", -1.03, 10.379, 9.069], ["Si", 3.261, 7.288, 9.098], ["Si", -1.89, 7.696, 9.279], ["Ni", 0.309, 8.529, 9.621], ["Ni", -2.454, 5.47, 9.677], ["Ni", 2.563, 5.026, 10.179], ["Si", -4.539, 6.105, 10.248], ["N", -0.12, 3.211, 10.273], ["Si", 1.641, 2.96, 10.31], ["Si", 0.709, 6.324, 10.35], ["Ni", 4.504, 6.328, 10.536], ["Si", 1.941, 9.836, 10.661], ["Ni", 2.396, 7.617, 11.212], ["Ni", -3.022, 7.308, 11.377], ["Ni", -0.233, 10.338, 11.404], ["Si", -0.975, 2.255, 11.502], ["Si", -1.012, 8.261, 11.604], ["Ni", 0.525, 4.468, 11.729], ["Si", -1.609, 5.463, 11.877], ["Si", 3.666, 5.738, 12.442], ["Ni", 2.893, 3.558, 12.519], ["Ni", 0.333, 0.535, 12.579], ["Ni", 0.242, 6.719, 12.659], ["Ni", -2.509, 3.501, 12.671], ["Si", 0.911, 8.891, 13.038], ["Si", 0.812, 2.667, 13.198], ["Si", -3.766, 5.203, 13.479], ["Si", 1.625, 5.183, 13.627], ["Ni", 2.429, 7.327, 13.918], ["Ni", -0.441, 10.592, 13.959], ["Ni", -0.524, 4.478, 14.018], ["Ni", -3.225, 7.398, 14.038], ["Si", -1.055, 6.749, 14.54], ["Si", 4.606, 6.74, 14.548], ["Si", -1.987, 9.154, 14.827], ["Si", -1.976, 2.981, 14.9], ["Ni", 0.254, 8.446, 15.352], ["Ni", 0.256, 2.34, 15.447], ["Ni", -2.541, 5.308, 15.469], ["Ni", 3.043, 5.298, 15.472], ["Si", 0.839, 10.68, 15.875], ["Si", 0.827, 4.577, 15.919], ["Si", 1.781, 7.046, 16.255], ["Si", -3.79, 7.026, 16.301], ["Ni", -0.427, 6.297, 16.795], ["Ni", 5.15, 6.278, 16.79], ["Ni", 2.349, 9.277, 16.835], ["Ni", 2.36, 3.161, 16.838], ["Si", -1.027, 8.55, 17.267], ["Si", -1.047, 2.434, 17.32], ["Si", 3.631, 4.867, 17.715], ["Si", -1.939, 4.874, 17.717], ["Ni", 0.254, 10.246, 18.16], ["Ni", 0.253, 4.134, 18.177], ["Ni", -2.525, 7.129, 18.218], ["Ni", 3.033, 7.115, 18.22], ["Si", 0.849, 6.392, 18.702], ["Si", -4.724, 6.395, 18.709], ["Si", 1.77, 2.727, 19.105], ["Si", 1.768, 8.84, 19.098], ["Ni", -0.427, 8.104, 19.556], ["Ni", -0.428, 1.998, 19.579], ["Ni", 2.358, 4.988, 19.628], ["Ni", -3.212, 4.993, 19.629], ["Si", -1.005, 10.357, 20.099], ["Si", -1.013, 4.253, 20.106], ["Si", 3.629, 6.697, 20.5], ["Si", -1.935, 6.701, 20.5], ["Ni", -5.313, 5.967, 20.984], ["Ni", 0.257, 5.968, 20.985], ["Ni", -2.532, 2.841, 21.02], ["Ni", -2.527, 8.951, 21.018], ["Si", 0.844, 2.114, 21.499], ["Si", 0.838, 8.221, 21.49]], "upper_crystal": {"fills_the_heights_above_A": 21.698, "vectors_A": [[-5.5689, 0.0, 0.0], [0.0, -6.1081, 0.0], [0.0, 1.8314, 2.7987]], "atoms_A": [["Ni", -2.534, 1.006, 18.221], ["Ni", 0.25, -0.151, 20.977], ["Ni", -0.43, -2.289, 22.376], ["Ni", -3.215, -1.132, 19.621], ["Si", 0.838, 0.274, 18.7], ["Si", -1.946, 0.581, 20.498], ["Si", -3.802, -1.557, 21.898], ["Si", -1.018, -1.864, 20.1]]}}, "notes_on_the_results": {"doubts": ["Its lowest form touches its own image in this narrow cell, or nearly. "]}, "run_times": ["r²SCAN relaxation between two leads, in our DFT code (92 atoms): 12 s on one H200.", "r²SCAN relaxation of a bicrystal and its third vector, in our DFT code (145 atoms): 238 s on 32 vCPUs (AMD EPYC 9755).", "r²SCAN relaxation of a bicrystal and its third vector, in our DFT code (144 atoms): 10 s on one H200.", "r²SCAN relaxation between two leads, in our DFT code (185 atoms): 551 s on 32 vCPUs (AMD EPYC 9755).", "r²SCAN transmission in our DFT code, 2 runs (138 to 277 atoms): 119 to 401 s each on one H100.", "PBEsol transmission in our DFT code, 2 runs (138 to 277 atoms): 103 to 258 s each on one H100.", "LAK transmission in our DFT code (277 atoms): 575 s on one H100.", "LAK transmission in our DFT code (138 atoms): 4,557 s on 32 vCPUs (Intel Xeon)."]}